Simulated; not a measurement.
{"formula": "RbNa2Fe3(P2O7)2Cl", "space_group": "C2/c", "property": "Bader charges", "method": {"name": "r²SCAN+U (U = 2.5 eV on Fe), with Bader's analysis of the density", "program": "our DFT code", "known_error": "In our tests on over 100 crystals, our DFT code's and VASP's mean charges of an element differed by 0.01 e in the median, and by about 0.3 e at most, in perchlorates, where our DFT code's match a calculation with all the electrons."}, "notes": ["Sites are numbered by element in the order of the structure's list, and are given only where an element's atoms differ by 0.05 e or more.", "A Bader charge is not an oxidation state: in a salt it's usually smaller, and in an alloy it also counts how the atoms share the space.", "Our own script averages the atoms' charges, and gives any maximum of the density on a bond between two like atoms of a non-metal or metalloid to those atoms.", "The remaining notes are on the crystal's structure and ground state.", "In our tests on oxides, the gap in r²SCAN with a U missed measured ones by 0.5 eV on average, and was about as often too wide as too narrow.", "r²SCAN+U can choose the wrong magnetic order, or give one to a crystal that really has none."], "structure": {"cell": {"a": 20.886, "b": 5.194, "c": 13.706, "beta": 119.04}, "sites": [["Rb", "4a", 0, 0, 0], ["Na", "8f", 0.2205, 0.0362, 0.1521], ["Fe", "4e", 0, 0.5579, 0.25], ["Fe", "8f", 0.1533, 0.0087, 0.8417], ["P", "8f", 0.118, 0.4859, 0.6721], ["P", "8f", 0.1585, 0.4766, 0.4925], ["O", "8f", 0.0392, 0.5008, 0.6477], ["O", "8f", 0.1072, 0.4666, 0.0487], ["O", "8f", 0.1194, 0.3728, 0.8837], ["O", "8f", 0.1511, 0.2179, 0.7081], ["O", "8f", 0.1571, 0.1861, 0.4746], ["O", "8f", 0.1684, 0.3034, 0.247], ["O", "8f", 0.2329, 0.4194, 0.0747], ["Cl", "4e", 0, 0.0363, 0.25]], "relaxed_in": "r²SCAN+U (U = 2.5 eV on Fe)", "starting_structure": "a measured one from the Crystallography Open Database"}, "values": {"mean_charges_e": {"Rb": 0.9, "Na": 0.9, "Fe": 1.53, "P": 3.87, "O": -1.57, "Cl": -0.75}, "charges_of_unlike_sites_e": {"Fe1": 1.49, "Fe2": 1.54, "O1": -1.54, "O2": -1.62, "O3": -1.55, "O4": -1.57, "O5": -1.56, "O6": -1.57, "O7": -1.57}, "mean_basin_volumes_Å3": {"Rb": 25.9, "Na": 8.6, "Fe": 10.5, "P": 2.8, "O": 15.2, "Cl": 26.2}}, "ground_state": {"method": "r²SCAN+U", "program": "our DFT code", "energy_above_hull_meV_per_atom": 0, "magnetic_order": "antiferromagnetic"}, "run_times": {"this_property": ["Our DFT code, r²SCAN+U single point with Bader charges (100 atoms, 40 k-points, spin-polarised): 9.4 min on 32 vCPUs (AMD EPYC)."]}}